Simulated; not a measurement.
{"formula": "Sc4Ir3Pd", "space_group": "P4/mmm", "property": "Mössbauer parameters", "of": {"nucleus": "193Ir"}, "method": {"name": "r²SCAN", "program": "dft", "known_error": "These runs use's own PAW data, which differ from the ground state's."}, "notes": ["Spin–orbit coupling is left out, which can move the gradients at and beside Ir. In our tests it moved some heavy elements' by next to nothing, and Bi's in Bi₂Se₃ by over half."], "caution": "Some of these results are doubtful; see the notes after them.", "structure": {"cell": {"a": 4.52, "c": 6.601}, "sites": [["Sc", "4i", 0, 0.5, 0.2479], ["Ir", "1a", 0, 0, 0], ["Ir", "1b", 0, 0, 0.5], ["Ir", "1c", 0.5, 0.5, 0], ["Pd", "1d", 0.5, 0.5, 0.5]], "relaxed_in": "r²SCAN", "starting_structure": "a calculated one from the Alexandria database"}, "values": {"sites": {"Ir1": {"isomer_shift_mm_per_s": 0.98, "quadrupole_splitting_mm_per_s": 0.76, "Vzz_1e21_V_per_m2": 4.93, "asymmetry": 0, "Vzz_axis": "along c"}, "Ir2": {"isomer_shift_mm_per_s": 1.75, "quadrupole_splitting_mm_per_s": 0.69, "Vzz_1e21_V_per_m2": 4.45, "asymmetry": 0, "Vzz_axis": "along c"}, "Ir3": {"isomer_shift_mm_per_s": 1.42, "quadrupole_splitting_mm_per_s": 0.66, "Vzz_1e21_V_per_m2": 4.28, "asymmetry": 0, "Vzz_axis": "along c"}}, "mean_isomer_shift_mm_per_s": 1.38}, "ground_state": {"method": "r²SCAN", "program": "dft", "energy_above_hull_meV_per_atom": 6, "magnetic_order": "none"}, "notes_on_the_results": {"notes": ["The parameters are for atoms at rest. Velocities are for the γ ray of 73 keV. The splitting has the sign of eQVzz, for the ground level's tabulated quadrupole moment Q of +751 mb (Stone, IAEA, INDC(NDS)-0833, 2021). A site's number counts its element's sites in the structure's order.", "At Ir2, a coarser mesh of k-points changes the quadrupole splitting by 0.04 mm/s.", "By Löwdin's projections in the DFT code, Ir1's d orbitals hold 8.12 electrons, and dxy + dx²−y² − (dxz + dyz)/2 − dz² is −0.04, with z along the axis of Vzz; Ir2's d orbitals hold 8.18 electrons, and dxy + dx²−y² − (dxz + dyz)/2 − dz² is +0.03, with z along the axis of Vzz; Ir3's d orbitals hold 8.12 electrons, and dxy + dx²−y² − (dxz + dyz)/2 − dz² is −0.08, with z along the axis of Vzz. These counts move charge from anions to cations, so they compare only between sites with like neighbours, and to about 0.03 electron. A positive imbalance makes Vzz more positive, but uneven p orbitals, which aren't counted, often outweigh it.", "The isomer shift is against Ir metal, from the density at the nucleus by a straight line that is fitted to the measured shifts of 7 sites. So few sites make the known error itself unsure, and five of them are complex ions, which we calculated in salts of our own choice."]}, "run_times": {"this_property": ["r²SCAN single point with electric field gradients (8 atoms, 2,916 k-points): 83 s on 4 vCPUs (Intel Xeon).", "r²SCAN single point with electric field gradients on a coarser k-mesh as a check (8 atoms, 1,372 k-points): 56 s on 4 vCPUs (Intel Xeon).", "r²SCAN single point (8 atoms, 640 k-points): 24 s on 4 vCPUs (AMD EPYC).", "Together these used 11 vCPU-minutes."]}}